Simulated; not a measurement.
{"material": "amorphous Hf₇₁Al₂₉ oxynitride with 49% N", "family": "amorphous high-κ oxides", "design": {"base": "Hf", "second": "Al", "second_percent": 29, "third": null, "third_percent": 0, "fourth": null, "fourth_percent": 0, "nitrogen": 49}, "nominal_atomic_percent": {"Al": 11.65, "Hf": 28.51, "N": 29.32, "O": 30.52}, "method": "One cell of this glass, which learned potentials quenched from the melt and DFT then relaxed. One cell's values scatter about the glass's. Springs kept the hot anions from pairing. So fast a quench leaves more disorder than a real glass has, and the composition may really crystallise or unmix. VASP then calculated the cells in r²SCAN+rVV10 at one k-point, without spin. A cell counts as relaxed if no force is over 0.15 eV/Å. A learned potential proposes how the ions follow a strain or a field, and directions in which it slides are pinned. That can leave one cell's modulus a fifth too high. The moduli are Voigt's averages, an upper bound. Neighbours are counted within 1.32 times the cation's usual distance to its three nearest anions, and their means are over the cations. The mean bond length averages each kind of bond's median. The formation energy is from the elements' crystals and molecules, whose runs had their own cutoff and k-meshes, with no correction. The electrons' responses are plain r²SCAN's. The spectrum is of independent electrons on a finer mesh, with the empty bands raised by HSE06's shift. Tauc's line is fitted where α is 30,000 to 200,000 per cm, and no gap is given where it ends well below the cells' lowest transitions. The index is at 633 nm, from ε∞ in a finite field, with that spectrum's dispersion.", "check_against_measurements": {"summary": "Against measurements on dense films and bulk glasses of oxides and oxynitrides, this method's mean error, and its root-mean-square error in a change, were: density 1% low and 5% (45 cases); Young's modulus 18% low and 21% (29 cases); index 1% high and 3% (34 cases); dielectric constant κ 3% low and 37% (76 cases); Tauc gap 13% low and 23% (31 cases, and 1 with no value). Over amorphous materials of all sorts, they were 1% high and 2% for 50 bond lengths, and 1% high and 13% for 53 coordination numbers. No formation energy or thermal conductivity was compared.", "properties": {"density": {"bar": "met", "least_change_taken_as_resolved": "12%"}, "Young's modulus": {"bar": "missed, with an error in a change of 21% (23% among films), against a bar of 11% and 64% for predicting no change", "least_change_taken_as_resolved": "26%"}, "refractive index": {"bar": "missed, with an error in a change of 4.1% among films, against a bar of 3.5% and 19% for predicting no change", "least_change_taken_as_resolved": "7%"}, "dielectric constant κ": {"bar": "missed, with an error in a change of 37% (45% among films), against a bar of 15% and 90% for predicting no change", "least_change_taken_as_resolved": "57%"}, "Tauc gap": {"bar": "missed, with an error in a change of 23%, against a bar of 9% and 39% for predicting no change", "least_change_taken_as_resolved": "26%"}, "mean bond length": {"bar": "missed, with an error in a change of 2.7% among films, against a bar of 2% and 22% for predicting no change", "least_change_taken_as_resolved": "4%"}, "mean coordination number": {"bar": "missed, with an error in a change of 13% (15% among films), against a bar of 10% and 69% for predicting no change", "least_change_taken_as_resolved": "17%"}}}, "atoms_in_the_cell": {"Al": 12, "Hf": 29, "N": 30, "O": 31}, "density_g_per_cm3": 8.666, "youngs_modulus_gpa": 188.459, "mean_coordination": 5.488, "mean_bond_length_angstrom": 2.081, "formation_energy_ev_per_atom": -2.596, "bulk_modulus_gpa": 159.721, "shear_modulus_gpa": 72.298, "failures": [], "structure_from_the_learned_potential": {"cubic_cell_side_angstrom": 10.724, "positions_angstrom": {"Al": [[5.806, 0.209, 7.074], [7.108, 5.823, 3.399], [8.808, 6.466, 1.006], [7.526, 2.955, 2.153], [10.401, 8.849, 0.216], [0.004, 2.458, 5.88], [4.695, 10.292, 10.124], [4.911, 4.654, 1.833], [3.633, 3.782, 10.324], [7.021, 2.011, 9.783], [6.87, 5.725, 6.307], [7.776, 0.026, 0.377]], "Hf": [[9.789, 3.169, 10.677], [10.352, 0.843, 2.072], [3.808, 6.781, 9.745], [1.666, 1.178, 10.286], [9.049, 8.757, 3.025], [9.982, 0.368, 8.292], [0.842, 5.898, 0.587], [8.439, 10.64, 5.57], [2.432, 8.921, 1.085], [1.341, 5.792, 6.332], [4.017, 9.606, 4.151], [0.934, 10.167, 4.624], [9.173, 5.482, 8.431], [4.116, 4.998, 5.128], [6.579, 4.943, 10.214], [9.404, 7.413, 5.722], [5.852, 7.888, 1.256], [1.991, 2.937, 2.83], [1.332, 3.723, 8.539], [4.415, 8.14, 7.025], [4.888, 1.643, 1.606], [1.051, 8.328, 8.306], [4.379, 3.277, 7.667], [5.208, 2.13, 4.752], [1.336, 7.123, 3.432], [7.558, 2.733, 6.992], [2.639, 0.307, 7.192], [10.008, 4.618, 3.379], [7.558, 8.335, 8.84]], "N": [[10.666, 5.93, 4.755], [1.25, 7.849, 10.254], [2.764, 7.255, 7.872], [4.911, 4.588, 9.143], [8.006, 3.564, 9.282], [6.254, 3.565, 0.971], [8.106, 6.481, 9.971], [8.664, 1.84, 1.278], [9.648, 4.841, 1.284], [10.592, 6.83, 7.392], [2.58, 9.498, 5.946], [3.627, 3.316, 1.378], [0.007, 4.86, 9.6], [10.622, 8.379, 4.27], [1.334, 10.427, 8.689], [7.61, 7.141, 2.233], [3.556, 3.333, 4.133], [2.977, 2.45, 9.16], [5.123, 6.087, 0.66], [10.301, 7.508, 1.564], [2.233, 9.089, 3.199], [4.173, 8.615, 0.038], [9.588, 0.089, 3.849], [9.292, 1.624, 6.704], [6.806, 1.182, 5.723], [5.763, 3.884, 6.064], [6.022, 0.772, 0.115], [2.895, 4.438, 6.898], [0.166, 2.112, 9.111], [0.774, 2.368, 1.062]], "O": [[2.494, 5.133, 10.142], [8.395, 0.763, 9.576], [6.312, 2.025, 3.038], [0.065, 2.984, 4.154], [4.279, 0.684, 3.407], [6.977, 9.098, 10.678], [1.225, 1.187, 6.041], [5.51, 7.603, 8.652], [9.091, 9.898, 1.252], [5.231, 9.599, 5.83], [9.584, 9.075, 9.327], [4.487, 10.249, 8.313], [5.279, 6.579, 6.08], [0.298, 3.964, 6.805], [7.81, 6.247, 4.907], [8.245, 4.608, 6.803], [7.971, 4.217, 3.323], [1.235, 4.909, 2.55], [1.409, 0.98, 3.256], [5.133, 8.605, 2.905], [2.658, 6.468, 4.854], [7.863, 7.003, 7.311], [8.038, 8.792, 4.797], [7.28, 9.901, 7.565], [5.396, 5.357, 3.389], [3.404, 0.338, 0.514], [2.412, 6.942, 1.642], [0.756, 10.264, 0.761], [6.122, 1.844, 8.225], [10.046, 9.665, 6.632], [4.233, 1.43, 6.483]]}}, "structure_relaxed_by_dft": {"cubic_cell_side_angstrom": 10.713, "positions_angstrom": {"Al": [[5.794, 0.225, 7.078], [7.094, 5.82, 3.392], [8.806, 6.469, 0.994], [7.505, 2.938, 2.158], [10.406, 8.851, 0.221], [10.701, 2.447, 5.865], [4.719, 10.276, 10.124], [4.896, 4.645, 1.821], [3.614, 3.768, 10.296], [7.007, 2.004, 9.762], [6.862, 5.715, 6.298], [7.786, 0.052, 0.389]], "Hf": [[9.768, 3.155, 10.661], [10.335, 0.856, 2.083], [3.788, 6.766, 9.76], [1.678, 1.167, 10.281], [9.043, 8.756, 3.021], [9.97, 0.356, 8.271], [0.843, 5.875, 0.58], [8.4, 10.628, 5.579], [2.443, 8.921, 1.086], [1.342, 5.78, 6.312], [4.006, 9.571, 4.156], [0.916, 10.142, 4.636], [9.17, 5.489, 8.404], [4.128, 5.009, 5.112], [6.564, 4.937, 10.2], [9.379, 7.398, 5.713], [5.848, 7.881, 1.262], [1.984, 2.936, 2.839], [1.316, 3.705, 8.518], [4.43, 8.139, 7.05], [4.876, 1.644, 1.606], [1.058, 8.319, 8.291], [4.38, 3.276, 7.652], [5.202, 2.108, 4.739], [1.336, 7.109, 3.405], [7.556, 2.749, 7.003], [2.64, 0.318, 7.192], [9.985, 4.613, 3.367], [7.554, 8.335, 8.846]], "N": [[10.649, 5.926, 4.746], [1.272, 7.842, 10.251], [2.775, 7.238, 7.874], [4.887, 4.594, 9.142], [7.972, 3.557, 9.243], [6.25, 3.561, 0.975], [8.103, 6.484, 9.953], [8.642, 1.832, 1.267], [9.641, 4.844, 1.26], [10.581, 6.83, 7.373], [2.566, 9.469, 5.962], [3.616, 3.304, 1.36], [0.004, 4.86, 9.58], [10.604, 8.358, 4.261], [1.339, 10.417, 8.7], [7.616, 7.131, 2.228], [3.565, 3.332, 4.113], [2.981, 2.436, 9.132], [5.129, 6.085, 0.659], [10.308, 7.506, 1.563], [2.211, 9.084, 3.203], [4.191, 8.609, 0.049], [9.583, 0.075, 3.844], [9.273, 1.62, 6.69], [6.79, 1.196, 5.732], [5.765, 3.898, 6.056], [6.024, 0.778, 0.122], [2.897, 4.427, 6.867], [0.164, 2.101, 9.102], [0.76, 2.385, 1.055]], "O": [[2.475, 5.116, 10.135], [8.39, 0.773, 9.558], [6.31, 1.998, 3.038], [0.028, 2.968, 4.143], [4.279, 0.658, 3.403], [6.98, 9.107, 10.674], [1.21, 1.184, 6.065], [5.516, 7.599, 8.672], [9.097, 9.899, 1.248], [5.208, 9.616, 5.838], [9.584, 9.067, 9.323], [4.499, 10.237, 8.313], [5.282, 6.59, 6.079], [0.299, 3.952, 6.788], [7.795, 6.241, 4.897], [8.265, 4.611, 6.773], [7.955, 4.211, 3.307], [1.221, 4.915, 2.554], [1.4, 0.993, 3.268], [5.106, 8.544, 2.926], [2.651, 6.458, 4.84], [7.85, 6.993, 7.312], [8.018, 8.787, 4.772], [7.292, 9.904, 7.543], [5.383, 5.361, 3.373], [3.412, 0.333, 0.52], [2.434, 6.936, 1.63], [0.765, 10.27, 0.767], [6.101, 1.834, 8.217], [10.04, 9.644, 6.619], [4.23, 1.434, 6.478]]}}, "run_times": ["melt and quench on the learned potential PET-MAD-S 1.6 (with VASP's single points, to correct its pressure), 6 runs (100 to 102 atoms): 6,987 to 9,511 s each on 4 vCPUs (AMD EPYC, Intel Xeon).", "r²SCAN+rVV10 relaxation in VASP, 6 runs (100 to 102 atoms): 401 to 915 s each on 16 vCPUs (AMD EPYC, Intel Xeon).", "r²SCAN response to a field in VASP, 4 runs (100 to 102 atoms): 836 to 1,969 s each on 16 vCPUs (AMD EPYC, Intel Xeon).", "r²SCAN+rVV10 force constants in VASP, 4 runs (100 to 102 atoms): 501 to 774 s each on 16 vCPUs (AMD EPYC, Intel Xeon).", "r²SCAN+rVV10 elastic constants in VASP, 6 runs (100 to 102 atoms): 813 to 1,361 s each on 16 vCPUs (AMD EPYC).", "HSE06 levels in VASP, 4 runs (100 to 102 atoms): 156 to 279 s each on 16 vCPUs (AMD EPYC).", "r²SCAN optical spectrum in VASP, 4 runs (100 to 102 atoms): 504 to 549 s each on 16 vCPUs (AMD EPYC)."]}